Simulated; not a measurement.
{"property": "migration barrier of a dopant or an impurity", "host": "WS2", "host_structure": "bulk 2H", "guest": "As", "defect": "interstitial As", "charge": -1, "unpaired_electrons": 0, "choice_of_charge": "A rough first look in r²SCAN tried the charges +3, +1, 0 and −1. This one was taken as the lowest of those over part of the gap. It needn't be the stable one at a given Fermi level.", "definition": "The highest point of the lowest path that was found on which the guest can travel without end in at least one direction, counted from the defect's lowest form (a form is a relaxed local minimum), at a fixed charge and spin. As for diffusion in equilibrium, the path needn't pass through that form, though a guest that starts there has to get out of it first. The guest may take a host atom's site while that atom stays beside it (within 3.3 Å for the lowest form, unless the path has a lower one, and about 4.7 Å on the way, or 0.3 Å more in the larger cell). It leaves out the energy to form the defect, and any trapping at others.", "method": "Plane-wave PAW DFT in our DFT code, on the host's measured lattice (Schutte et al., 1987, doi:10.1016/0022-4596(87)90057-0), with the supercell fixed and all atoms free, but for one far atom in each layer, whose two coordinates along the layer were fixed to keep the layers in register. Forms were relaxed from many starts and joined by climbing-image elastic bands, in r²SCAN at 420 eV, in 72 sites with one mean-value k-point. The search then went on from its low forms and hops in 192 sites with one mean-value k-point. In all it took 150 relaxations and 136 bands in r²SCAN. r²SCAN's barrier is from single points on the deciding structures, at 520 eV with 2×2×2 k-points. HSE06's adds to each of those the change from r²SCAN to HSE06 in the 72-site cell, where both relaxed the forms and the bands. HSE06 had no search of its own. The barrier has no spin polarisation. Single points at 420 eV, with the searches' k-points, then tested the lowest form and the highest saddle against r²SCAN's triplet and, if that lay under 2.5 eV above, against a start with opposite spins. Warnings about magnetism can come from those. A charged cell has a uniform background, and no correction, which would nearly cancel in a barrier. There is no zero-point, thermal, spin–orbit or added dispersion term.", "known_errors": "Against measured barriers of interstitials, r²SCAN missed 13 in covalent semiconductors, mostly silicon, by 0.11 eV on average (at worst 0.75 too low); 5 of H, Li and He in TiO₂, SnO₂ and In₂O₃ by 0.42 eV on average (at worst 1.15 too low); and 10 loosely measured ones, most in nitrides, by 0.43 eV on average (at worst 1.15 too low). HSE06 did about as well. None was of a halogen or in HfO₂, ZrO₂ or Al₂O₃, and a measured barrier can include trapping or be along a harder direction. The search can miss a lower form or path. A second one, with other random starts and twice the effort, moved 3 of 97 barriers by over 0.1 eV. VASP, on the same structures, came within 0.02 eV of 18 r²SCAN barriers of closed-shell defects in hosts with a gap, on average, and 0.11 at worst.", "doubts": ["Some of these results are doubtful; see the notes after them."], "migration_barrier_eV": {"r2SCAN": 0.86, "HSE06": 1.16}, "r2SCAN_barrier_is_for_travel": "within the (0 0 1) plane", "directions": {"about": "These are r²SCAN's as relaxed, and those by extent count from form A. Directions and planes are in the conventional cell, and stand for their equivalents, which together may span more dimensions than one path does. All but the lowest had a lighter search, and so are upper bounds.", "r2SCAN_barriers_by_extent_of_travel_eV": {"within the (0 0 1) plane": 0.88}, "if_it_never_rests_on_a_host_site": {"r2SCAN_barrier_eV": 0.22, "from_a_form_whose_r2SCAN_energy_is_eV": 0.65, "which_is": "As between the sites, with a displaced S atom 2.1 Å from it. Nearest to the guest are 1 S at 2.09 Å, 2 S at 2.58 Å and 2 W at 2.59 Å."}}, "path": {"about": "Structures and energies here are r²SCAN's as relaxed, before the final single points, and energies count from form A. A letter stands for all of a form's copies by symmetry, and a hop may be taken either way. Up to five of the lowest forms are listed, with those on the path. Other atoms than those named may lie well off their sites.", "forms": {"A": {"r2SCAN_energy_eV": 0.0, "is": "As 0.4 Å from a site of S, with a displaced S atom 2.0 Å from it. Nearest to the guest are 1 S at 2.03 Å and 3 W at 2.40 to 2.46 Å."}, "B": {"r2SCAN_energy_eV": 0.02, "is": "As 0.5 Å from a site of S, with a displaced S atom 2.0 Å from it. Nearest to the guest are 1 S at 1.98 Å and 3 W at 2.40 Å."}, "C": {"r2SCAN_energy_eV": 0.65, "is": "As between the sites, with a displaced S atom 2.1 Å from it. Nearest to the guest are 1 S at 2.09 Å, 2 S at 2.58 Å and 2 W at 2.59 Å."}, "D": {"r2SCAN_energy_eV": 0.74, "is": "As on a site of S, with a displaced S atom 2.5 Å from it. Nearest to the guest are 1 S at 2.51 Å, 3 W at 2.51 to 2.56 Å and 3 S at 2.96 to 3.09 Å."}, "E": {"r2SCAN_energy_eV": 0.78, "is": "As between the sites. Nearest to the guest are 2 S at 2.20 Å."}}, "hops": [{"hop": 1, "between": ["E", "E"], "largest_moves": "As by 1.6 Å", "r2SCAN_energies_along_it_eV": [0.78, 0.87, 0.88, 0.82, 0.77], "is_the_highest": true}], "a_sequence_of_hops_that_repeats": [1], "at_the_highest_saddle": "Nearest to the guest are 1 S at 2.04 Å and 1 S at 2.51 Å.", "r2SCAN_top_of_the_lowest_path_found_that_passes_through_A_as_relaxed_eV": 1.63}, "r2SCAN_as_relaxed_by_sites_in_the_supercell_eV": {"72": 0.88, "192": 0.88, "72, for the larger cell's form and saddle": 0.88}, "structures": {"about": "The cells are the host's measured ones. The atoms are those within 4.5 Å of the guest, in Å from it, as r²SCAN relaxed them. The saddle needn't lie beside the lowest form.", "space_group": "P6_3/mmc (194)", "conventional_cell_ang": [[3.153, 0.0, 0.0], [-1.577, 2.731, 0.0], [0.0, 0.0, 12.323]], "supercell_ang": [[12.612, 0.0, 0.0], [-6.306, 10.922, 0.0], [0.0, 0.0, 24.646]], "lowest_form": ["As 0.00 0.00 0.00", "S -0.62 0.36 1.90", "W 1.64 0.97 -1.46", "W -0.02 -1.91 -1.46", "W -1.67 0.96 -1.52", "S 0.00 0.00 -2.98", "S 3.11 0.02 0.20", "S 1.53 -2.71 0.20", "S 1.55 2.71 0.20", "S -1.58 -2.70 0.20", "S -1.61 2.69 0.15", "S -3.14 0.05 0.15", "W 3.14 -1.82 -1.34", "W -0.03 3.65 -1.36", "W -3.18 -1.81 -1.36", "S -0.02 -1.78 3.70", "S 1.53 0.90 3.70", "S -1.66 0.95 3.88", "S 3.21 -0.02 -2.94", "S 1.62 -2.77 -2.94", "S 1.57 2.82 -2.95", "S -1.66 -2.77 -2.95", "S -1.61 2.83 -2.98", "S -3.25 -0.03 -2.98"], "highest_saddle": ["As 0.00 0.00 0.00", "S -0.19 -0.10 -2.03", "S 1.46 0.85 1.86", "S -0.17 -1.94 1.80", "S -1.76 0.83 1.80", "W -0.17 -0.09 3.36", "S 2.91 -0.08 -1.71", "S 1.39 2.56 -1.71", "S 1.35 -2.79 -1.71", "S -1.74 2.57 -1.70", "S -1.71 -2.79 -1.70", "S -3.27 -0.08 -1.70", "W 1.46 0.84 -3.41", "S 2.96 -1.90 1.73", "S -0.16 3.52 1.73", "W -0.18 -1.99 -3.39", "W -1.82 0.84 -3.39", "S -3.31 -1.90 1.72", "W 3.01 -0.10 3.34", "W 1.42 2.66 3.34"]}, "notes_on_the_results": {"doubts": ["In r²SCAN a form with the displaced host atom further from the guest, or the host further rearranged, lies up to 0.3 eV below the lowest compact form. It isn't the zero here, so the barrier may be too low by that much, or the defect may break up before it travels."]}, "warnings_in_any_run_including_those_set_aside": {"cutoff_below_recommended": "The cutoff of 420 eV is below the recommended 500 eV.", "neb_end_point": "The first end point has a residual force of 0.224 eV/Å, so the barrier from this end point is underestimated.", "barrier_in_doubt": "The path is highest at an end point, so it has no barrier, to the accuracy of force_tolerance.", "changed_orbitals": "An atom's p, d or f electrons moved to other orbitals or atoms between two SCF runs.", "neb_electronic_states": "The barrier may be based on energies from two different electronic states.", "lost_moment": "An atom or the cell lost its initial magnetic moment."}, "run_times": ["a first look at one charge, with several r²SCAN relaxations side by side, in our DFT code (73 atoms): 274 s on 16 vCPUs (AMD EPYC).", "a stretch of the search, which is many r²SCAN relaxations and elastic bands, in our DFT code, 5 runs (73 to 193 atoms): 1,557 to 7,227 s each on 16 vCPUs (AMD EPYC).", "r²SCAN single point, in our DFT code, 2 runs (73 atoms): 21 s each on 16 vCPUs (AMD EPYC).", "r²SCAN single point, at the higher cutoff and on the finer mesh, in our DFT code, 4 runs (193 atoms): 248 to 278 s each on 16 vCPUs (AMD EPYC).", "relaxations in r²SCAN and then in HSE06, in our DFT code, 2 runs (73 atoms): 100 to 134 s each on 16 vCPUs (AMD EPYC).", "elastic bands in r²SCAN and then in HSE06, with their ends' relaxations, in our DFT code, 2 runs (73 atoms): 468 to 470 s each on 16 vCPUs (AMD EPYC).", "HSE06 single point, in our DFT code (73 atoms): 67 s on 16 vCPUs (AMD EPYC).", "r²SCAN single points that test a closed shell against spin-polarised states, in our DFT code (193 atoms): 533 s on 16 vCPUs (AMD EPYC).", "r²SCAN and HSE06 single points that test a closed shell against spin-polarised states, in our DFT code, 2 runs (73 atoms): 419 to 439 s each on 16 vCPUs (AMD EPYC)."]}